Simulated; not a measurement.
{"property": "the formation energy and dipole of a step, from a vicinal face", "crystal": "NiAl, in the B2 structure", "terrace": "Al-ended (100)", "step": "the step along [011]", "vicinal_face": "(2 -1 1)", "PBEsol_sizes_ang": {"terraces' width": 4.05, "step's period": 4.05, "step's height": 2.86}, "series": ["The step along [011] on Al-ended NiAl(100), by the terraces' width", "The step along [011] between Al-ended (100) terraces, on the (2 -1 1) faces of B2 crystals, by the crystal"], "method": "Plane-wave PAW DFT in VASP 6.6.1, in r²SCAN+rVV10, PBEsol, RPBE and LDA, with the datasets Al and Ni (made for PBE), a cutoff of 400 eV and 0.3 eV of first-order Methfessel–Paxton smearing, from which the energies are extrapolated to none. In rVV10, b is 11.95. PBEsol relaxed the atoms, keeping their symmetry, until no force passed 0.010 eV/Å, with rough real-space projectors and 36 k-points in the whole zone. Each method's energy is a single point on that structure, stretched to the method's own bulk lattice, on 196 k-points in PBEsol and as dense a mesh in the others. Each slab's energy includes a small correction for the truncation of its Ewald sum. The runs have no spin. There is no spin–orbit, zero-point or thermal term. No reconstruction was tried, though some real faces and edges have one.", "definitions": "A vicinal face is a regular staircase of terraces and steps, each one layer high. The step's energy is the face's energy less that of its terraces, for each period or length of step, so it includes the steps' interaction at this spacing. The terraces' part is read from a straight line through the energies of relaxed flat slabs of 3 to 9 layers, whose single points have 1600 k-points, at as many Ni atoms for the area projected on the terrace. That fit, and the mean that gives the terrace's work function, weight the thicker slabs more. The edge can end at different rows of atoms, and 3 such endings are given, from the lowest in PBEsol up. Each is the one that lacks fewest neighbours for its composition, of those in which each of the layer's planes ends in a whole row. Compositions that are off by 1.5 atoms or more in each period weren't tried, nor edges with a singly bonded atom. No edge with partly filled rows or swapped atoms was tried. An edge with more or less Al has an energy that depends on the chemical potentials. It's given midway between the limits that the pure elements set at 0 K, and at each limit, though other compounds may narrow that range. This terrace's planes have each element in turn, and a layer is one of each. Its surface energy is given at the midway potentials too, where its other ending may be the lower. The dipole is the fall in the work function from the flat terrace's, times the face's area for each period of step and the vacuum's permittivity, and is positive with its positive end outward. Each slab was cut from the bulk crystal with a centre of inversion, so that its two faces are alike, and no atom is held. Lengths are in Å, and atoms are listed from the outermost in. Neighbours are those within 2.98 Å as cut. An atom's move and the mean change in its distances to them are from the slab as cut. Its d centre is the mean energy of its filled d states, relative to the Fermi level.", "known_errors": "This method missed our check against 13 measured step energies, some of which are free energies at high temperature. r²SCAN+rVV10's median error was 17% (PBEsol 11%, LDA 14%, RPBE 41%), within our mark of 20%, but only 61% of clearly different pairs came in the right order, where we asked for 80%. Its eight values on Cu, Ag, Pt and Pb were all within 20%, and two on TiN(100) within 31%. On Nb(110) it was five times the measured value, whose surface probably held oxygen. Its dipoles were 28% under the measured one on Cu(111), and 76% under on Pt(111). In PBEsol tests, steps' energies on Cu(111), Cu(100), Ru(0001), Mo(110) and Ir(111) stayed within ±1.5% in slabs 16 to 24 Å thick. Al's were up to 17% higher at 18 Å than at 24 Å with a denser k-mesh and wider smearing, and their dipoles were up to 3.5 times as large, or of the other sign. From 24 to 36 Å, four of Al's then stayed within ±3%, though their dipoles still moved by 10 to 28%. One on Ir(110) varied by ±9% from 18 to 30 Å, one on Pb(100) by ±10% from 18 to 24 Å, and one on Pb(111) by ±13% from 18 to 36 Å. On wide terraces of Cu and Ag, a k-mesh 1.7 times as dense each way moved them by 1 to 3%. Relaxing in each method moved those on Cu, Ru, Mo and TiN(100) by at most 0.5%. None of 13 steps found a lower structure when shaken in a cell twice as long.", "endings": [{"ending": "the first, in which the atom with fewest neighbours is Al, with 6, and each period has no excess of either element", "step_energy_meV_per_period": {"r²SCAN+rVV10": 521, "PBEsol": 490, "RPBE": 391, "LDA": 485}, "step_energy_meV_per_ang": {"r²SCAN+rVV10": 129.0, "PBEsol": 121.1, "RPBE": 94.9, "LDA": 120.9}, "agreement": "The methods agree on its sign, and their range is 28% of their mean.", "changes_in_PBEsol's_energy_per_period_in_numerical_checks": {"a slab about 13 Å thick in place of 18": "-17 meV (3%)", "a k-mesh about 1.25 times as coarse each way": "+1 meV (0%)", "the two flat slabs of the nearest thicknesses in place of the line through all": "+0 meV (0%)"}, "trial_with_spin": "In r²SCAN+rVV10, on the relaxation's k-mesh and begun with 1 μB on each transition-metal atom, the thinner slab kept no moment over 0.05 μB.", "vicinal_face's_surface_energy_J_per_m2": {"r²SCAN+rVV10": 2.348, "PBEsol": 2.168, "RPBE": 1.845, "LDA": 2.212}, "vicinal_face's_work_function_eV": {"r²SCAN+rVV10": 4.08, "PBEsol": 4.03, "RPBE": 3.97, "LDA": 4.15}, "step_dipole_debye_per_period": {"r²SCAN+rVV10": -0.007, "PBEsol": 0.003, "RPBE": -0.035, "LDA": 0.006}, "change_in_PBEsol's_dipole_on_the_thinner_slab": "+0.017 debye", "in_PBEsol": {"missing_neighbours_per_period_beyond_the_terraces'": 6.0, "fall_in_the_step's_energy_by_relaxation_meV_per_period": 158, "slab": {"face": "(2 -1 1)", "atoms": {"Al": 14, "Ni": 12}, "thickness_in_the_terrace's_layers": 6.0, "cell_ang": [[4.049, 0.0, 0.0], [0.0, 4.959, 0.0], [0.0, 0.0, 27.2]], "upper_face's_atoms_that_lack_neighbours": ["Al at 3.04 3.50 21.07; 6 neighbours; moved by +0.00 +0.20 -0.13; bonds -1.8%", "Al at 1.01 1.52 20.09; 10 neighbours; moved by +0.00 -0.14 +0.06; bonds +1.7%", "Ni at 1.01 3.99 20.02; 10 neighbours; moved by +0.00 -0.15 -0.01; bonds -1.1%; d centre -2.44 eV", "Ni at 3.04 2.48 18.86; 13 neighbours; moved by +0.00 +0.00 +0.00; bonds -0.1%; d centre -2.37 eV", "Al at 3.04 0.02 18.84; 13 neighbours; moved by +0.00 +0.02 -0.02; bonds -0.5%"]}}}, {"ending": "the second, in which the atom with fewest neighbours is Ni, with 8, and each period has 1 fewer Al atom than the crystal and its terraces would have", "step_energy_meV_per_period": {"r²SCAN+rVV10": 607, "PBEsol": 522, "RPBE": 277, "LDA": 576}, "step_energy_meV_per_ang": {"r²SCAN+rVV10": 150.1, "PBEsol": 128.8, "RPBE": 67.1, "LDA": 143.5}, "agreement": "The methods agree on its sign, and their range is 67% of their mean.", "step_energy_at_the_Ni-rich_limit_meV_per_period": {"r²SCAN+rVV10": -82, "PBEsol": -158, "RPBE": -368, "LDA": -134}, "step_energy_at_the_Al-rich_limit_meV_per_period": {"r²SCAN+rVV10": 1295, "PBEsol": 1201, "RPBE": 921, "LDA": 1286}, "changes_in_PBEsol's_energy_per_period_in_numerical_checks": {"a slab about 13 Å thick in place of 18": "+16 meV (3%)", "a k-mesh about 1.25 times as coarse each way": "+1 meV (0%)", "the two flat slabs of the nearest thicknesses in place of the line through all": "+0 meV (0%)"}, "trial_with_spin": "In r²SCAN+rVV10, on the relaxation's k-mesh and begun with 1 μB on each transition-metal atom, the thinner slab kept no moment over 0.05 μB.", "vicinal_face's_surface_energy_J_per_m2": {"r²SCAN+rVV10": 2.416, "PBEsol": 2.193, "RPBE": 1.757, "LDA": 2.286}, "vicinal_face's_work_function_eV": {"r²SCAN+rVV10": 4.5, "PBEsol": 4.46, "RPBE": 4.3, "LDA": 4.62}, "step_dipole_debye_per_period": {"r²SCAN+rVV10": -0.234, "PBEsol": -0.225, "RPBE": -0.217, "LDA": -0.243}, "change_in_PBEsol's_dipole_on_the_thinner_slab": "-0.028 debye (12%)", "in_PBEsol": {"missing_neighbours_per_period_beyond_the_terraces'": 4.0, "fall_in_the_step's_energy_by_relaxation_meV_per_period": 147, "slab": {"face": "(2 -1 1)", "atoms": {"Al": 13, "Ni": 13}, "thickness_in_the_terrace's_layers": 6.5, "cell_ang": [[4.049, 0.0, 0.0], [0.0, 4.959, 0.0], [0.0, 0.0, 26.0]], "upper_face's_atoms_that_lack_neighbours": ["Al at 0.00 2.45 19.96; 8 neighbours; moved by +0.00 -0.03 -0.05; bonds -0.8%", "Ni at 0.00 -0.08 19.80; 8 neighbours; moved by +0.00 -0.08 -0.22; bonds -3.6%; d centre -1.83 eV", "Al at 2.02 0.83 18.95; 12 neighbours; moved by +0.00 +0.00 +0.11; bonds +0.3%", "Ni at 2.02 3.33 18.86; 12 neighbours; moved by +0.00 +0.02 +0.01; bonds -0.5%; d centre -2.18 eV"]}}}, {"ending": "the third, in which the atom with fewest neighbours is Al, with 4, and each period has 1 more Al atom than the crystal and its terraces would have", "step_energy_meV_per_period": {"r²SCAN+rVV10": 1444, "PBEsol": 1394, "RPBE": 1253, "LDA": 1389}, "step_energy_meV_per_ang": {"r²SCAN+rVV10": 357.4, "PBEsol": 344.4, "RPBE": 303.9, "LDA": 346.2}, "agreement": "The methods agree on its sign, and their range is 14% of their mean.", "step_energy_at_the_Ni-rich_limit_meV_per_period": {"r²SCAN+rVV10": 2133, "PBEsol": 2074, "RPBE": 1897, "LDA": 2099}, "step_energy_at_the_Al-rich_limit_meV_per_period": {"r²SCAN+rVV10": 755, "PBEsol": 715, "RPBE": 609, "LDA": 679}, "changes_in_PBEsol's_energy_per_period_in_numerical_checks": {"a slab about 13 Å thick in place of 18": "-18 meV (1%)", "a k-mesh about 1.25 times as coarse each way": "+0 meV (0%)", "the two flat slabs of the nearest thicknesses in place of the line through all": "-1 meV (0%)"}, "trial_with_spin": "In r²SCAN+rVV10, on the relaxation's k-mesh and begun with 1 μB on each transition-metal atom, the thinner slab kept no moment over 0.05 μB.", "vicinal_face's_surface_energy_J_per_m2": {"r²SCAN+rVV10": 3.087, "PBEsol": 2.889, "RPBE": 2.508, "LDA": 2.947}, "vicinal_face's_work_function_eV": {"r²SCAN+rVV10": 4.53, "PBEsol": 4.44, "RPBE": 4.36, "LDA": 4.55}, "step_dipole_debye_per_period": {"r²SCAN+rVV10": -0.25, "PBEsol": -0.215, "RPBE": -0.252, "LDA": -0.205}, "change_in_PBEsol's_dipole_on_the_thinner_slab": "-0.040 debye (19%)", "in_PBEsol": {"missing_neighbours_per_period_beyond_the_terraces'": 12.0, "fall_in_the_step's_energy_by_relaxation_meV_per_period": 98, "slab": {"face": "(2 -1 1)", "atoms": {"Al": 15, "Ni": 11}, "thickness_in_the_terrace's_layers": 5.5, "cell_ang": [[4.049, 0.0, 0.0], [0.0, 4.959, 0.0], [0.0, 0.0, 28.4]], "upper_face's_atoms_that_lack_neighbours": ["Al at 2.02 4.08 22.15; 4 neighbours; moved by +0.00 -0.06 -0.23; bonds -4.7%", "Al at 0.00 2.48 21.21; 8 neighbours; moved by +0.00 +0.00 -0.01; bonds -0.9%", "Al at 2.02 0.81 20.07; 11 neighbours; moved by +0.00 -0.02 +0.02; bonds -0.5%", "Ni at 2.02 3.24 19.92; 11 neighbours; moved by +0.00 -0.06 -0.12; bonds -1.5%; d centre -2.47 eV", "Al at 0.00 4.18 18.93; 13 neighbours; moved by +0.00 +0.05 +0.05; bonds +0.1%", "Ni at 0.00 1.69 18.89; 13 neighbours; moved by +0.00 +0.04 +0.01; bonds -0.3%; d centre -2.39 eV"]}}}], "terrace's_surface_energy_J_per_m2": {"r²SCAN+rVV10": 2.364, "PBEsol": 2.176, "RPBE": 1.891, "LDA": 2.227}, "terrace's_work_function_eV": {"r²SCAN+rVV10": 4.06, "PBEsol": 4.04, "RPBE": 3.91, "LDA": 4.16}, "crystal's_formation_energy_eV_per_formula_unit": {"r²SCAN+rVV10": -1.38, "PBEsol": -1.36, "RPBE": -1.29, "LDA": -1.42}, "bulk_lattices_ang": {"r²SCAN+rVV10": {"a": 2.857}, "PBEsol": {"a": 2.863}, "RPBE": {"a": 2.916}, "LDA": {"a": 2.837}}, "doubts": ["Some of these results are doubtful; see the notes after them."], "notes_on_the_results": {"doubts": ["Of the first ending: The thinner slab moves PBEsol's dipole of 0.003 debye by 0.017, so the dipoles are only rough."]}, "run_times": ["r²SCAN+rVV10 fit of a bulk lattice, in VASP, 3 runs (1 to 2 atoms): 113 to 470 s each on 16 vCPUs (AMD EPYC).", "PBEsol fit of a bulk lattice, in VASP, 3 runs (1 to 2 atoms): 15 to 123 s each on 16 vCPUs (AMD EPYC).", "RPBE fit of a bulk lattice, in VASP, 3 runs (1 to 2 atoms): 18 to 62 s each on 16 vCPUs (AMD EPYC, Intel Xeon).", "LDA fit of a bulk lattice, in VASP, 3 runs (1 to 2 atoms): 18 to 122 s each on 16 vCPUs (AMD EPYC).", "PBEsol relaxation of a slab, in VASP, 13 runs (7 to 26 atoms): 84 to 650 s each on 16 vCPUs (AMD EPYC, Intel Xeon).", "r²SCAN+rVV10 single point of a slab, in VASP, 13 runs (7 to 26 atoms): 206 to 1,929 s each on 16 vCPUs (AMD EPYC, Intel Xeon).", "PBEsol single point of a slab, in VASP, 16 runs (7 to 26 atoms): 94 to 807 s each on 16 vCPUs (AMD EPYC, Intel Xeon).", "RPBE single point of a slab, in VASP, 10 runs (7 to 26 atoms): 76 to 851 s each on 16 vCPUs (AMD EPYC).", "LDA single point of a slab, in VASP, 10 runs (7 to 26 atoms): 82 to 6,481 s each on 16 vCPUs (AMD EPYC)."]}